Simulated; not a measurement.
{"formula": "Y3CuSnS7", "space_group": "P6_3", "property": "Mössbauer parameters", "of": {"nucleus": "119Sn"}, "method": {"name": "r²SCAN", "program": "dft", "known_error": "In our tests its isomer shifts missed 27 measured ones by 0.12 mm/s on average, and its splittings were typically a quarter off, and too large for tin(II)."}, "notes": ["The parameters are for atoms at rest. Velocities are for the γ ray of 23.87 keV. The splitting has the sign of eQVzz, for the excited level's tabulated quadrupole moment Q of −132 mb (Stone, IAEA, INDC(NDS)-0833, 2021).", "The isomer shift is against CaSnO₃ or SnO₂, from the density at the nucleus by a straight line that is fitted to the measured shifts of 27 sites. How well it ranks similar crystals hasn't been tested.", "Spin–orbit coupling is left out, which can move the gradients at and beside Sn. In our tests it moved some heavy elements' by next to nothing, and Bi's in Bi₂Se₃ by over half.", "The remaining notes are on the crystal's structure and ground state.", "r²SCAN puts Cu's and Ag's filled d levels too high, so such a compound's gap is typically 0.6 to 1.1 eV too narrow, and can close."], "values": {"sites": {"Sn": {"isomer_shift_mm_per_s": 1.37, "quadrupole_splitting_mm_per_s": 0.27, "Vzz_1e21_V_per_m2": -3.27, "asymmetry": 0, "Vzz_axis": "along c (towards a neighbouring S)"}}}, "structure": {"cell": {"a": 9.736, "c": 6.26}, "sites": [["Y", "6c", 0.1526, 0.3602, 0], ["Cu", "2a", 0, 0, 0.3846], ["Sn", "2b", "1/3", "2/3", 0.5648], ["S", "2b", "1/3", "2/3", 0.1841], ["S", "6c", 0.0831, 0.5613, 0.745], ["S", "6c", 0.1161, 0.2607, 0.4173]], "relaxed_in": "r²SCAN", "starting_structure": "a calculated one from the Materials Project"}, "ground_state": {"method": "r²SCAN", "program": "dft", "energy_above_hull_meV_per_atom": 15, "magnetic_order": "none"}, "notes_on_the_results": {"notes": ["By Löwdin's projections, Sn's valence shell holds 1.16 s and 1.97 p electrons, of which the p orbital along the axis of Vzz holds 0.67 electrons, and the two across it 0.65 each on average. These counts move charge from anions to cations, so they compare only between sites with like neighbours, and to about 0.03 electron. In our tests an imbalance of under 0.2 electron followed the gradient poorly. In a few test crystals an s electron was worth about +3.6 mm/s of shift, and a p electron −0.4."]}, "run_times": {"this_property": ["r²SCAN single point with electric field gradients (24 atoms, 96 k-points): 32 s on 4 vCPUs (AMD EPYC).", "r²SCAN single point (24 atoms, 96 k-points): 44 s on 4 vCPUs (AMD EPYC).", "Together these used 5.1 vCPU-minutes."]}}